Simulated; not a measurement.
{"formula": "VNi3", "space_group": "I4/mmm", "property": "relaxed structure and ground state", "method": {"name": "revPBE+D3", "program": "dft", "in_general": "The crystal is relaxed with density functional theory in a plane-wave PAW code, using revPBE+D3, with spin. That is revPBE, a GGA functional, with the D3(BJ) correction for dispersion forces. DFT starts from a learned potential's guess (PET-MAD or PET-OMat) where that lies near the starting structure, and from the starting structure too where the guess goes far. A few collinear magnetic orders are tried wherever a moment survives, and the relaxation keeps the starting symmetry unless such an order lowers it. All this is at 0 K, for perfectly ordered crystals, without zero-point energy, spin–orbit coupling or a Hubbard U."}, "structure": {"cell": {"a": 3.47, "c": 7.087}, "sites": [["V", "2a", 0, 0, 0], ["Ni", "2b", 0, 0, 0.5], ["Ni", "4d", 0, 0.5, 0.25]], "relaxed_in": "revPBE+D3", "starting_structure": "a measured one from the Crystallography Open Database", "before_relaxation": {"space_group": "I4/mmm", "cell": {"a": 3.54, "c": 7.22}, "sites": [["V", "2a", 0, 0, 0], ["Ni", "2b", 0, 0, 0.5], ["Ni", "4d", 0, 0.5, 0.25]]}}, "values": {"volume_Å3_per_atom": 10.67, "density_g_per_cm3": 8.84, "formation_energy_eV_per_atom": -0.263, "band_gap_eV": 0.0, "magnetic_order": "none"}, "measured": ["Measured at an unlisted temperature: a = 3.540 Å and c = 7.220 Å (High Temp. Alloys: Theory Des., Conf. Proc., page 115, 1984; COD 1537762). The relaxed volume is 5.7% smaller."], "notes_on_the_results": {"notes": ["Relaxed VNi₃: space group I4/mmm, 4 atoms in the primitive cell, 10.67 Å³ per atom, 8.84 g/cm³", "Neighbours: V has 12 Ni (4 at 2.45 and 8 at 2.48 Å) [cuboctahedron]. Ni1 has 4 V at 2.45 Å and 8 Ni at 2.48 Å [cuboctahedron]. Ni2 has 8 Ni (4 at 2.45 and 4 at 2.48 Å) and 4 V at 2.48 Å [cuboctahedron]. The shortest V–V distance is 3.47 Å.", "Formation energy: −0.263 eV per atom, from bcc V (space group Im-3m) and ferromagnetic fcc Ni (space group Fm-3m).", "Magnetism: no moments. No lower state came from starting with parallel or opposed spins.", "Band gap (revPBE+D3): none, so it is a metal. The density of states at the Fermi level, averaged over about 0.1 eV, is 0.59 per eV per atom."]}, "run_times": {"this_calculation": ["revPBE+D3 single point, 10 runs: from 4 s (4 atoms, 200 k-points, spin-polarised) to 12 s (8 atoms, 500 k-points, spin-polarised, light settings) on 4 vCPUs (AMD EPYC), summing to 58 s.", "revPBE+D3 relaxation, 2 runs (4 atoms): 6 s (864 k-points, 6 steps) and 14 s (4,800 k-points, 4 steps) on 4 vCPUs (AMD EPYC).", "revPBE+D3 single point with band energies (4 atoms, 1,024 k-points, bands at 399 k-points): 6 s on 4 vCPUs (AMD EPYC).", "s-dftd3, D3 dispersion energies at several volumes (4 atoms): 1 s on 4 vCPUs (AMD EPYC).", "Together these used 5.7 vCPU-minutes."]}}